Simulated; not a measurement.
{"material": "amorphous SiO₂/largely crystalline HfO₂ with an oxide layer of 75% Dy and 25% Sr", "family": "dipole layers between amorphous silica and largely crystalline hafnia", "design": {"dopant": "Dy", "codopant": "Sr", "share": 25}, "added_cations_1e14_per_cm2": {"Dy": 5.44, "Sr": 1.81}, "method": "Learned potentials made this structure. NEP89 quenched the two films, and PET-MAD relaxed them, and then, with every mass set to 25 u, melted the middle of the stack at 5000 K, held it at 3200 K for 4.5 ps, cooled it to 1400 K in 9 ps and then to 100 K, and relaxed it. r²SCAN in our DFT code at 500 eV (PAW, Γ point, dipole correction) then relaxed it for up to 12 steps, towards 0.12 eV/Å. Atoms tagged 0 stayed where the potentials put them, and those tagged 2 moved as one body. The undoped stacks' and crystalline oxides' values were calculated beforehand in our DFT code, with the same PAW files. A threshold shift is the vacuum step of a blank, which is the same stack with a layer of HfO₂, less this stack's. The learned potential is poor for open 4f shells, so it melted Y in place of Dy, and only the DFT relaxation tells the two apart. There Dy is trivalent, with its 4f electrons held in the core, so their levels are left out of the gap.", "check_against_measurements": "This method missed its check: for six elements, differences between mean shifts were 0.32 V off, where 0.25 was allowed and predicting no change gives 0.44. That supports a large change's direction, and not its size. The other quantities are unchecked. Measured with Dy alone, in other stacks: about −0.25 V from a 1 nm cap, of which an unknown share reached the interface (Van Elshocht et al., Journal of Vacuum Science and Technology B 27, 209, 2009). Measured with Sr alone, in other stacks: the most negative of five caps of unknown dose (Kirsch et al., Applied Physics Letters, 2008), whose shifts were 0.25 to 0.6 V in size (Sivasubramani et al., VLSI Symposium 2007).", "limits": "There is no silicon channel, gate metal or fixed charge, and the layer was put at the interface by hand. The potentials have no explicit long-range electrostatics. PET-MAD's energies favour large dipoles more than r²SCAN's do, so it probably exaggerates differences between layers. The slab's free faces can set its gap. The melt's height is fixed by an assumed volume for each oxide, which the added thickness mostly repeats.", "note": "This is one small glass. Its step scatters from glass to glass by 0.6 to 1.2 V, depending on the layer, so only the mean of many is a prediction. A state's shares are as our DFT code divides it among the atoms, and another division would give other shares.", "caution": "Some of these results are doubtful; see the notes after them.", "zero_of_the_shifts": "The blank only adds HfO₂ to HfO₂, which should shift nothing, yet its vacuum step lies 0.26 ± 0.05 V from that of the stack with no layer, for an unknown cause. So the zero of these shifts is unsure by about that much, and those from the blank were mostly more negative than the measured ones.", "threshold_shift_of_all_cells_V": {"mean": -0.654, "standard_error": 0.077, "cells": 128, "mean_from_the_stack_with_no_layer": -0.39}, "r2SCAN": {"vacuum_step_hafnia_less_silica_eV": -0.577, "slab_gap_eV": 4.199, "highest_filled_state_shares": {"O": 0.94, "Si": 0.0, "Hf": 0.03, "Dy": 0.01, "Sr": 0.02}, "lowest_empty_state_shares": {"O": 0.39, "Si": 0.0, "Hf": 0.61, "Dy": 0.0, "Sr": 0.0}, "threshold_shift_V": -0.841, "largest_force_left_eV_per_angstrom": 0.282, "dopants": {"Dy": {"effective_coordination_number": 5.67, "oxygen_bond_angstrom": 2.3, "share_of_its_oxygens_on_Si": 0.58, "share_of_its_oxygens_on_Hf": 0.62}, "Sr": {"effective_coordination_number": 5.25, "oxygen_bond_angstrom": 2.538, "share_of_its_oxygens_on_Si": 0.33, "share_of_its_oxygens_on_Hf": 0.75}}, "Si_O_Si_bridges": 40, "oxygens_on_one_Si": 16, "O_O_bonds": 0}, "structure_from_the_learned_potentials": {"cell_angstrom": [10.5, 10.5, 29.0], "elements": "O O O O O O Si O O O O O Si Si O O Si O O Si O O Si Si O O O Si O Si Si O O O O O Si O O O Si O O Si Si Si O Si Si Si Si Si O O Si Si O O O O O Si O O Si O O O O O O O Hf O Hf Hf O Hf Hf Hf O Hf O O O O O O O Hf Hf O Hf Hf O O O O Hf O O O Hf O O O O Hf O O O O O Hf O O O Hf Hf Hf O Hf O O O Hf Hf O O O O O O O O O O Hf Hf O O O Hf O O O Dy Dy Dy Sr O O O O Sr Dy Dy O O O O O Dy", "tags": "1101110100001111010000111111010101100110101000101111100111111001100000012111212122221221212121112122112121121112211121111222212211221222212111221111111111111111111", "positions_angstrom": [[8.503, 2.416, 11.403], [4.098, 2.362, 12.621], [5.738, 10.232, 6.166], [6.168, 0.816, 12.552], [10.131, 5.715, 15.167], [7.882, 4.746, 10.388], [6.43, 6.566, 7.394], [10.226, 8.158, 12.082], [1.25, 0.537, 7.279], [0.655, 1.933, 5.158], [3.642, 8.702, 6.604], [6.142, 5.999, 8.916], [7.913, 2.838, 16.634], [2.616, 7.949, 9.872], [10.045, 1.342, 8.962], [3.476, 5.401, 12.681], [0.728, 7.141, 7.795], [2.221, 1.689, 9.382], [9.621, 7.134, 5.248], [8.644, 1.46, 8.133], [10.139, 5.967, 7.552], [3.02, 0.403, 5.486], [1.006, 5.237, 15.896], [4.979, 5.769, 12.973], [1.801, 9.331, 20.163], [5.756, 5.882, 11.521], [8.593, 6.421, 13.227], [9.806, 5.397, 13.601], [0.461, 9.756, 5.053], [5.47, 3.763, 15.328], [0.999, 1.764, 8.315], [1.835, 6.448, 16.549], [2.16, 6.698, 7.142], [1.174, 7.44, 9.306], [2.4, 7.545, 11.436], [4.944, 6.432, 6.68], [1.363, 0.512, 5.662], [7.692, 2.508, 8.916], [6.007, 2.958, 10.854], [7.773, 0.113, 7.907], [7.54, 3.162, 10.378], [8.379, 9.39, 5.736], [0.209, 1.414, 18.144], [7.14, 9.61, 6.794], [4.124, 10.233, 6.543], [3.674, 7.267, 7.315], [5.633, 4.592, 13.94], [10.28, 2.947, 6.143], [1.183, 7.389, 12.552], [8.613, 7.773, 12.265], [3.351, 0.5, 9.469], [6.891, 6.028, 10.4], [1.598, 8.093, 13.927], [0.056, 8.493, 7.199], [9.87, 8.713, 5.747], [5.242, 1.778, 11.64], [5.26, 7.221, 13.663], [7.765, 8.908, 13.076], [0.647, 5.816, 12.711], [5.498, 4.79, 16.55], [7.808, 7.347, 10.868], [9.252, 5.818, 6.196], [8.962, 2.128, 6.681], [4.522, 0.803, 10.529], [9.766, 2.523, 12.406], [9.746, 4.379, 5.552], [3.961, 7.389, 8.91], [6.796, 8.162, 7.457], [7.65, 5.815, 6.601], [4.055, 0.388, 8.037], [0.745, 3.134, 7.459], [2.704, 9.564, 9.852], [5.24, 6.665, 22.417], [3.707, 4.603, 18.709], [3.903, 0.893, 14.216], [8.522, 5.586, 18.539], [5.24, 2.781, 23.89], [7.095, 8.292, 19.798], [3.49, 4.077, 23.52], [1.823, 0.169, 18.69], [1.74, 2.782, 23.892], [6.991, 9.328, 23.518], [10.49, 0.298, 22.132], [6.99, 2.828, 21.936], [1.945, 1.795, 14.121], [5.243, 8.033, 23.888], [5.24, 10.474, 23.942], [9.932, 9.908, 15.404], [3.488, 2.826, 21.935], [1.806, 5.656, 18.636], [3.49, 9.328, 23.518], [8.745, 9.315, 19.168], [6.988, 4.077, 23.52], [10.451, 2.646, 19.813], [5.522, 9.513, 19.65], [9.034, 4.052, 19.693], [3.49, 0.3, 22.128], [3.321, 7.071, 18.475], [8.738, 6.664, 22.418], [10.494, 8.078, 21.931], [1.763, 1.53, 20.317], [8.718, 1.634, 20.336], [10.49, 9.325, 23.519], [8.978, 1.734, 16.128], [3.491, 5.55, 22.131], [6.617, 4.75, 19.162], [3.086, 1.819, 18.113], [1.74, 6.664, 22.416], [10.347, 6.538, 18.399], [3.416, 9.605, 18.119], [9.673, 1.145, 13.269], [8.741, 8.033, 23.889], [8.74, 10.474, 23.947], [7.109, 2.942, 19.828], [1.499, 4.005, 19.819], [4.959, 7.486, 16.67], [10.491, 2.825, 21.938], [9.35, 10.394, 17.222], [0.001, 8.136, 19.712], [3.357, 2.944, 19.759], [0.895, 4.24, 17.209], [5.241, 1.414, 22.417], [3.491, 8.077, 21.933], [1.74, 5.223, 23.943], [5.24, 5.224, 23.945], [5.173, 6.025, 18.115], [1.74, 1.414, 22.42], [8.742, 2.783, 23.893], [7.132, 7.071, 18.116], [5.237, 2.108, 20.142], [8.736, 5.223, 23.946], [6.989, 5.55, 22.13], [1.564, 6.785, 20.312], [6.994, 8.078, 21.932], [1.74, 8.032, 23.887], [6.993, 0.302, 22.13], [1.741, 10.473, 23.945], [3.748, 8.462, 19.849], [10.489, 4.077, 23.522], [0.51, 9.265, 17.949], [5.278, 6.981, 20.193], [8.701, 6.924, 20.315], [8.742, 1.415, 22.421], [10.488, 5.55, 22.132], [4.247, 2.671, 15.473], [7.191, 2.16, 17.955], [3.026, 8.277, 16.295], [5.323, 9.161, 12.691], [7.853, 0.421, 14.422], [6.948, 7.634, 15.486], [6.806, 2.754, 15.397], [1.844, 4.304, 14.897], [2.639, 0.008, 15.682], [5.472, 10.141, 14.739], [5.427, 0.4, 17.528], [0.958, 10.29, 13.921], [2.025, 2.481, 16.211], [7.542, 9.914, 16.522], [3.37, 10.059, 12.912], [9.459, 3.847, 13.395], [8.391, 4.344, 16.941], [0.646, 2.818, 11.689], [2.264, 3.657, 12.824]]}, "structure_after_r2SCAN": {"cell_angstrom": [10.5, 10.5, 29.0], "elements": "O O O O O O Si O O O O O Si Si O O Si O O Si O O Si Si O O O Si O Si Si O O O O O Si O O O Si O O Si Si Si O Si Si Si Si Si O O Si Si O O O O O Si O O Si O O O O O O O Hf O Hf Hf O Hf Hf Hf O Hf O O O O O O O Hf Hf O Hf Hf O O O O Hf O O O Hf O O O O Hf O O O O O Hf O O O Hf Hf Hf O Hf O O O Hf Hf O O O O O O O O O O Hf Hf O O O Hf O O O Dy Dy Dy Sr O O O O Sr Dy Dy O O O O O Dy", "tags": "1101110100001111010000111111010101100110101000101111100111111001100000012111212122221221212121112122112121121112211121111222212211221222212111221111111111111111111", "positions_angstrom": [[8.423, 2.302, 11.413], [4.047, 2.11, 12.51], [5.738, 10.232, 6.166], [6.07, 0.551, 12.589], [10.344, 5.628, 14.972], [7.713, 4.654, 10.489], [6.43, 6.566, 7.394], [10.307, 8.056, 12.061], [1.25, 0.537, 7.279], [0.655, 1.933, 5.158], [3.642, 8.702, 6.604], [6.142, 5.999, 8.916], [8.087, 2.642, 16.28], [2.604, 7.908, 9.834], [10.044, 1.328, 8.95], [3.557, 5.067, 12.157], [0.728, 7.141, 7.795], [2.236, 1.667, 9.372], [9.621, 7.134, 5.248], [8.644, 1.46, 8.133], [10.139, 5.967, 7.552], [3.02, 0.403, 5.486], [1.241, 5.106, 15.644], [4.869, 5.611, 12.839], [2.044, 9.037, 19.739], [5.846, 6.234, 11.604], [8.696, 6.231, 13.083], [9.937, 5.23, 13.452], [0.461, 9.756, 5.053], [5.591, 3.499, 15.058], [0.999, 1.764, 8.315], [2.189, 6.231, 16.271], [2.16, 6.698, 7.142], [1.154, 7.371, 9.319], [2.492, 7.465, 11.382], [4.944, 6.432, 6.68], [1.363, 0.512, 5.662], [7.705, 2.527, 8.9], [5.956, 2.719, 10.829], [7.773, 0.113, 7.907], [7.467, 3.062, 10.395], [8.379, 9.39, 5.736], [0.469, 1.214, 17.718], [7.14, 9.61, 6.794], [4.124, 10.233, 6.543], [3.674, 7.267, 7.315], [5.62, 4.421, 13.699], [10.28, 2.947, 6.143], [1.261, 7.231, 12.462], [8.699, 7.619, 12.165], [3.312, 0.425, 9.444], [6.908, 6.041, 10.389], [1.714, 7.853, 13.852], [0.056, 8.493, 7.199], [9.87, 8.713, 5.747], [5.217, 1.52, 11.602], [4.77, 6.974, 13.74], [7.744, 8.665, 12.969], [0.727, 5.66, 12.493], [5.731, 4.455, 16.311], [8.007, 7.232, 10.71], [9.252, 5.818, 6.196], [8.962, 2.128, 6.681], [4.528, 0.556, 10.484], [9.806, 2.354, 12.255], [9.746, 4.379, 5.552], [3.961, 7.389, 8.91], [6.796, 8.162, 7.457], [7.65, 5.815, 6.601], [4.055, 0.388, 8.037], [0.745, 3.134, 7.459], [2.572, 9.52, 9.735], [5.484, 6.381, 22.08], [3.954, 4.264, 18.403], [3.863, 0.654, 14.102], [8.817, 5.313, 18.218], [5.483, 2.497, 23.553], [7.319, 7.997, 19.485], [3.733, 3.793, 23.183], [2.07, -0.172, 18.201], [1.984, 2.498, 23.556], [7.235, 9.044, 23.181], [10.734, 0.014, 21.795], [7.234, 2.544, 21.599], [1.938, 1.578, 13.925], [5.486, 7.749, 23.551], [5.483, 10.19, 23.605], [9.898, 9.615, 15.136], [3.732, 2.542, 21.598], [2.073, 5.383, 18.366], [3.734, 9.044, 23.181], [8.921, 9.076, 18.848], [7.231, 3.793, 23.183], [10.716, 2.336, 19.481], [5.751, 9.234, 19.342], [9.308, 3.746, 19.328], [3.734, 0.016, 21.791], [3.612, 6.704, 18.287], [8.982, 6.38, 22.081], [10.737, 7.794, 21.595], [1.996, 1.192, 19.947], [8.97, 1.335, 19.979], [10.734, 9.041, 23.182], [9.156, 1.527, 15.797], [3.735, 5.266, 21.794], [6.914, 4.487, 18.893], [3.306, 1.531, 17.757], [1.983, 6.38, 22.079], [10.604, 6.316, 18.058], [3.666, 9.24, 17.712], [9.765, 0.93, 13.039], [8.984, 7.748, 23.552], [8.983, 10.19, 23.61], [7.369, 2.668, 19.504], [1.752, 3.694, 19.496], [5.268, 7.152, 16.49], [10.735, 2.541, 21.601], [9.467, 10.194, 16.974], [0.224, 7.887, 19.368], [3.587, 2.611, 19.425], [1.048, 4.089, 16.933], [5.485, 1.13, 22.08], [3.735, 7.793, 21.596], [1.983, 4.939, 23.606], [5.483, 4.94, 23.608], [5.432, 5.698, 17.874], [1.984, 1.13, 22.083], [8.985, 2.499, 23.556], [7.432, 6.783, 17.806], [5.49, 1.794, 19.787], [8.98, 4.939, 23.609], [7.232, 5.266, 21.793], [1.749, 6.502, 20.002], [7.237, 7.794, 21.595], [1.983, 7.748, 23.55], [7.236, 0.018, 21.793], [1.985, 10.189, 23.608], [3.987, 8.185, 19.503], [10.733, 3.794, 23.185], [0.607, 9.051, 17.616], [5.569, 6.701, 19.894], [8.959, 6.656, 19.984], [8.986, 1.131, 22.084], [10.731, 5.266, 21.795], [4.382, 2.403, 15.227], [7.405, 1.95, 17.608], [3.479, 8.004, 15.709], [5.218, 8.817, 12.64], [7.978, 0.243, 14.197], [7.241, 7.422, 15.367], [6.969, 2.522, 15.032], [1.985, 4.115, 14.623], [2.534, -0.162, 15.563], [5.179, 9.648, 14.687], [5.588, 0.202, 17.339], [0.988, 10.054, 13.766], [2.018, 2.263, 16.02], [7.61, 9.782, 16.249], [3.318, 9.843, 12.757], [9.62, 3.666, 13.3], [8.59, 4.137, 16.565], [0.605, 2.675, 11.42], [2.265, 3.416, 12.575]]}, "notes_on_the_results": {"known_limit": "Where our DFT code holds a lanthanide's 4f shell in the core, it uses pslibrary's PAW files with an added f projector. That projector was set by agreement with VASP, so a repeat in VASP isn't wholly independent. "}, "run_times": ["melt and quench of 2 cells with the learned potential PET-MAD, 64 runs (163 atoms): 3,008 to 5,317 s each on 4 vCPUs (AMD EPYC, Intel Xeon).", "r²SCAN relaxation in our DFT code, 128 runs (163 atoms): 132 to 800 s each on 16 vCPUs (AMD EPYC, Intel Xeon).", "HSE06 single point in our DFT code, 4 runs (163 atoms): 485 to 1,202 s each on 16 vCPUs (AMD EPYC, Intel Xeon)."]}